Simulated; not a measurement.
{"what": "The passage of one O atom through monolayer h-BN with a single B vacancy whose 3 rim atoms are replaced by O.", "series": ["Non-metal atoms through monolayer h-BN with a single B vacancy whose 3 rim atoms are replaced by O (the atom changes)", "O atoms through openings in monolayer h-BN (the opening changes)"], "method": "Plane-wave PAW DFT in VASP 6.6.1, with Gaussian smearing of 0.01 eV, and a correction of the energy for the cell's dipole. Structures, and every value that names no other method, are from r²SCAN+rVV10 on Γ alone, at its own lattice constant. Structures, paths and vibrations are on quicker settings (450 eV, coarser grids and softer datasets), and the values under energies are single points at 500 eV. At each minimum and top the next lower total moment was tried too. So was the next higher, if the free guest and the empty sheet have that much, if moments were opposed, or if the gap for turning a spin was under 1.2 eV. Where a low-lying state had two or more unpaired electrons on separate atoms, one start with those opposed was tried as well. The values of HSE06+D3(BJ), rev-vdW-DF2, RPBE+D3(0) are single points at those structures, from r²SCAN+rVV10's lowest spin state and any of another total within 0.4 eV, and not their own minima or saddles. D3 is added by the library dftd3, with no three-body term. The periodic cell is neutral, with one guest, and the sheet free-standing, with no substrate or field. Spin is collinear, with no spin–orbit coupling. Energies are static, with no zero-point or thermal terms, except where they say so.", "search": "The learned potential PET-MAD-S 1.6 proposed the structures: it dropped the atom on up to ten spots of each face (or of one, where they're alike) and put it at 16 random places in the sheet, all within 2.3 Å of the defect's middle, and relaxed 3 ways through, of which 2 had their minima relaxed in DFT. The minima and tops given here were then relaxed in r²SCAN+rVV10, with every atom free and the cell fixed, by our own optimiser. A hop's images were roughly relaxed across it, each with a spring to its proposed place, and its saddle was then converged with no spring. A saddle's order was tested only in the guest's own vibrations. The atom was also dropped into the widest channel in r²SCAN+rVV10 itself, and straight over the potential's best landing if that lay within the sheet and no other drop had reached it. The path is the lowest over all those hops, which may be joined through copies by symmetry. Hops that looked far lower than the highest weren't climbed. No path was tried on which the atom stays behind in place of one of the sheet's, or carries one away, so a lower route may exist.", "lab_check": "This kind missed its only measured barrier: r²SCAN+rVV10 gives 4.2 eV for H through flat graphene, four times the 1.0 eV that one lab infers for it (Sun et al., arXiv:1912.09220), perhaps of another process. H's binding to graphene is within 3% of a value inferred from its lifetime on graphite, and Si's bond in graphene's vacancy within 4% of its imaged length. Six of seven observed sites or moments are right. The exception is H on h-BN, which is seen on B in a thin film, and here rests unbonded. Nothing is checked for the chalcogenides, or for a barrier at a defect.", "known_errors": "The search can miss a lower path or minimum. Two random cases that were searched again, harder and from another seed, gave the same within 1 meV, which is too few to say how often. The cell's size is still untested for atoms. The other functionals are at the main one's lattice constant, so part of their spread is strain. In graphene and h-BN, RPBE gains about 0.8 eV for each Å by which the sheet's bonds lengthen in all, which can be most of a low barrier, and rev-vdW-DF2 a third of that. ", "definitions": "A minimum counts if the guest has pulled none of the sheet's atoms from its place and lies within 3.1 Å of the defect's axis, or else only where no other was found. A landing is the lowest such one that an atom dropped from that side relaxed into, which can lie within the sheet, or any lower one on the paths at over 0.5 Å from the middle on that side, if the way from there has the same top. A barrier is the path's top over that landing, so it leaves out the energy to get away again afterwards. The binding energy is the free atom's and the empty sheet's, less that of the deepest minimum that counts, which needn't lie on the path. A height is over the sheet's middle plane, as that lies about the atom. ", "empty_sheet": {"cell": "O3B35N33", "lattice_constant_A": 2.498, "faces_are_alike": true, "widest_straight_channel_radius_to_the_nuclei_A": 1.54, "buckling_A": 0.01, "cell_moment_muB": 0, "gap_between_the_cells_levels_at_Γ_eV": {"r²SCAN+rVV10": 5.28, "HSE06+D3(BJ)": 5.75}, "about": "It was relaxed from the lowest form that an earlier search, in our DFT code, had found from starts near the plain cut. One whose atoms have hopped to other sites could be lower.", "largest_move_as_the_opening_relaxed_A": 0.1}, "free_atom_moment_muB": {"r²SCAN+rVV10": 2.0, "HSE06+D3(BJ)": 2.0, "rev-vdW-DF2": 2.0, "RPBE+D3(0)": 2.0}, "outcome": "The guest is one of the sheet's own elements, so it can fill an empty site, or change places with one of the sheet's atoms. Only its own passage was searched, and such an exchange may be far easier, so no rate is given.", "energies": {"barrier_from_above_eV": {"r²SCAN+rVV10": 1.19, "HSE06+D3(BJ)": 1.19, "rev-vdW-DF2": 1.06, "RPBE+D3(0)": 1.01}, "binding_energy_eV": {"r²SCAN+rVV10": 1.7, "HSE06+D3(BJ)": 1.55, "rev-vdW-DF2": 2.09, "RPBE+D3(0)": 1.76}, "top_over_the_free_atom_eV": {"r²SCAN+rVV10": -0.51, "HSE06+D3(BJ)": -0.36, "rev-vdW-DF2": -1.03, "RPBE+D3(0)": -0.75}, "deepest_minimum_over_half_a_molecule_of_O₂_eV": {"r²SCAN+rVV10": 1.1, "HSE06+D3(BJ)": 1.13, "rev-vdW-DF2": 0.98, "RPBE+D3(0)": 1.12}, "top_over_half_a_molecule_of_O₂_eV": {"r²SCAN+rVV10": 2.29, "HSE06+D3(BJ)": 2.32, "rev-vdW-DF2": 2.04, "RPBE+D3(0)": 2.13}, "deepest_minimum_over_an_adatom_on_the_perfect_sheet_eV": {"r²SCAN+rVV10": -0.16, "HSE06+D3(BJ)": -0.15, "rev-vdW-DF2": -0.15, "RPBE+D3(0)": -0.16}, "top_over_an_adatom_on_the_perfect_sheet_eV": {"r²SCAN+rVV10": 1.03, "HSE06+D3(BJ)": 1.03, "rev-vdW-DF2": 0.91, "RPBE+D3(0)": 0.85}}, "agreement": {"barrier_from_above": "The 4 functionals span 0.18 eV (15% of r²SCAN+rVV10's value), and agree on the sign.", "binding_energy": "The 4 functionals span 0.54 eV (32% of r²SCAN+rVV10's value), and agree on the sign.", "top_over_the_free_atom": "The 4 functionals span 0.67 eV (131% of r²SCAN+rVV10's value), and agree on the sign."}, "the_guest's_vibrations_per_cm": {"about": "Harmonic, and negative where imaginary. The sheet is held still, so the top's lowest, which is taken as the one along the path, can be real. Those under about 100, or 200 for H, are within the noise.", "at_the_landing_from_above": [356, 578, 698], "at_the_top": [109, 592, 1116]}, "what_zero_point_energy_would_add_to_the_barrier_eV": 0.0, "landing_from_above": {"height_A": 1.39, "nearest_neighbours_A": {"B": [1.43], "N": [1.51]}, "moment_in_the_guest's_paw_sphere_muB": 0.0, "guest_bader_charge_e": -0.88, "largest_move_of_a_sheet_atom_A": 0.72, "cell_moment_muB": 0, "gap_between_the_cells_levels_at_Γ_eV": {"r²SCAN+rVV10": 4.24, "HSE06+D3(BJ)": 5.2}}, "top_of_the_path": {"height_A": -0.18, "nearest_neighbours_A": {"B": [1.33], "N": [1.4]}, "moment_in_the_guest's_paw_sphere_muB": 0.0, "guest_bader_charge_e": -1.02, "largest_move_of_a_sheet_atom_A": 1.57, "sheet_bonds_opened": ["B–N from 1.45 to 2.47 Å"], "cell_moment_muB": 0, "gap_between_the_cells_levels_at_Γ_eV": {"r²SCAN+rVV10": 4.75, "HSE06+D3(BJ)": 5.44}, "energy_of_deforming_the_sheet_alone_eV": 5.55}, "path": {"about": "From above to below, in r²SCAN+rVV10 on the quicker settings. Energies count from the landing from above, and the images' include the smearing's entropy. Images are only roughly relaxed, on springs, and can lie a few per cent over a saddle. Of two humps in a hop that mirror each other only one was climbed.", "steps": [{"minimum_eV": 0.0, "height_A": 1.39, "nearest_neighbours_A": {"B": [1.43], "N": [1.51]}}, {"hop": "climbed", "top_eV": 1.17, "images_height_A": [1.39, 1.21, 1.06, 0.73, 0.24, -0.18, -0.86, -1.15, -1.33, -1.39], "images_eV": [0.0, 0.0, 0.35, 0.75, 1.08, 1.17, 0.84, 0.37, 0.1, 0.0], "images_cell_moment_muB": [0.0, 0.0, 0.0, 0.0, 0.0, 0.0, 0.0, 0.0, 0.0, 0.0]}, {"minimum_eV": 0.0, "height_A": -1.39, "nearest_neighbours_A": {"B": [1.43], "N": [1.51]}}], "crosses_this_far_from_the_axis_A": 1.9, "higher_paths_tops_eV": [1.73]}, "structures": {"about": "Cartesian positions in Å, from r²SCAN+rVV10, of the guest and then of 24 of the sheet's atoms about its way.", "cell": [[14.99, 0.0, 0.0], [-7.495, 12.982, 0.0], [0.0, 0.0, 14.0]], "empty": ["O 1.33 -0.77 0.00", "B -1.22 2.17 0.00", "O 0.00 1.54 0.00", "B -2.50 4.33 0.00", "N -1.25 3.61 0.00", "B 1.27 -2.14 0.00", "B 2.49 -0.03 0.00", "B 1.22 2.17 0.00", "N 2.46 1.42 0.00", "B 0.00 4.33 0.00", "N 1.25 3.61 0.00", "B 3.72 2.15 0.00", "B -5.00 0.00 0.00", "N -3.75 -0.72 0.00", "N -4.99 1.44 0.00", "B -3.75 -2.17 0.00", "N -2.50 -2.89 0.00", "B -2.49 -0.03 0.00", "O -1.33 -0.77 0.00", "B -3.72 2.15 0.00", "N -2.46 1.42 0.00", "N -3.74 3.60 0.00", "B -1.27 -2.14 0.00", "N 0.00 -2.84 0.00"], "landing_from_above": ["O -1.93 1.74 1.78", "O 1.33 -0.77 -0.03", "B -1.12 2.23 0.71", "O 0.08 1.57 0.46", "B -2.48 4.33 0.24", "N -1.22 3.64 0.32", "B 1.27 -2.13 0.01", "B 2.49 -0.02 -0.04", "B 1.24 2.18 0.15", "N 2.47 1.42 -0.02", "B 0.01 4.34 0.09", "N 1.26 3.62 0.03", "B 3.73 2.15 -0.09", "B -5.01 0.00 -0.03", "N -3.76 -0.74 0.00", "N -5.00 1.44 0.04", "B -3.76 -2.18 -0.08", "N -2.51 -2.89 -0.03", "B -2.52 -0.10 0.28", "O -1.36 -0.80 0.36", "B -3.78 2.17 0.26", "N -2.54 1.37 0.46", "N -3.74 3.60 0.26", "B -1.28 -2.16 0.13", "N 0.00 -2.84 0.06"], "top_of_the_path": ["O -1.32 1.39 0.03", "O 1.30 -0.74 0.21", "B -0.86 2.31 0.87", "O 0.24 1.79 1.53", "B -2.46 4.30 0.39", "N -1.20 3.70 0.82", "B 1.23 -2.11 -0.01", "B 2.47 -0.01 0.34", "B 1.37 2.27 0.93", "N 2.50 1.44 0.56", "B 0.05 4.42 0.65", "N 1.32 3.69 0.63", "B 3.75 2.16 0.31", "B -5.06 -0.03 -0.56", "N -3.86 -0.81 -0.80", "N -5.00 1.42 -0.42", "B -3.81 -2.24 -0.62", "N -2.54 -2.93 -0.52", "B -2.61 -0.16 -0.79", "O -1.41 -0.84 -0.85", "B -3.73 2.12 -0.27", "N -2.60 1.25 -0.52", "N -3.69 3.54 0.09", "B -1.30 -2.17 -0.55", "N -0.02 -2.82 -0.27"]}, "run_times": ["r²SCAN+rVV10 relaxations of the perfect sheet's unit in VASP, at eight lattice constants (2 atoms): 412 s on 8 vCPUs (AMD EPYC).", "r²SCAN+rVV10 relaxation in VASP, with any trials of other spin states, 11 runs (71 to 72 atoms): 253 to 8,241 s each on 16 vCPUs (AMD EPYC, Intel Xeon).", "a search for resting places and paths, by the learned potential PET-MAD-S 1.6 (72 atoms): 1,706 s on 8 vCPUs (AMD EPYC).", "r²SCAN+rVV10 relaxation of one image across its path, in VASP, 34 runs (72 atoms): 369 to 4,631 s each on 16 vCPUs (AMD EPYC, Intel Xeon).", "r²SCAN+rVV10 search for a saddle in VASP, with the guest's vibrations and any trials of other spin states there, 2 runs (72 atoms): 1,014 to 10,427 s each on 16 vCPUs (Intel Xeon).", "r²SCAN+rVV10 search for the lowest crossing of two spin states, in VASP, 6 runs (72 atoms): 2,929 to 11,494 s each on 16 vCPUs (AMD EPYC, Intel Xeon).", "single points in VASP, with any trials of other spin states, by r²SCAN+rVV10, rev-vdW-DF2, RPBE+D3(0), 3 runs (71 to 72 atoms): 409 to 1,726 s each on 16 vCPUs (AMD EPYC).", "single points in VASP, with any trials of other spin states, by r²SCAN+rVV10, HSE06+D3(BJ), 3 runs (71 to 72 atoms): 275 to 672 s each on 32 vCPUs (AMD EPYC, Intel Xeon).", "single points in VASP, with any trials of other spin states, by r²SCAN+rVV10 (71 atoms): 197 s on 16 vCPUs (Intel Xeon).", "the guest's vibrations by finite differences, in r²SCAN+rVV10, in VASP (72 atoms): 696 s on 16 vCPUs (AMD EPYC).", "single points in VASP, with any trials of other spin states, by r²SCAN+rVV10, rev-vdW-DF2, RPBE+D3(0), 2 runs (1 to 2 atoms): 364 to 375 s each on 8 vCPUs (AMD EPYC, Intel Xeon).", "single points in VASP, with any trials of other spin states, by r²SCAN+rVV10, HSE06+D3(BJ), 2 runs (1 to 2 atoms): 312 to 446 s each on 8 vCPUs (AMD EPYC).", "single points in VASP, with any trials of other spin states, by r²SCAN+rVV10 (1 atoms): 135 s on 8 vCPUs (AMD EPYC).", "r²SCAN+rVV10 relaxation in VASP, with any trials of other spin states (2 atoms): 500 s on 8 vCPUs (AMD EPYC)."]}